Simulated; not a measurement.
{"stack_from_the_bottom_up": "Si-terminated CoSi2(111) | 4 atomic planes of Ti(0001) | Si-terminated CoSi2(111)", "subject": "The electrical resistance and the adhesion of a thin crystalline layer between two conductors, as at the floor of a via in a chip's wiring.", "series": ["Conductors on both sides of 4 atomic planes of Ti(0001) (what changes is the conductor, and with it the match of the lattices)", "Liners between two crystals of Si-terminated CoSi2(111) (what changes is the liner, which is one sheet, a film of about 1 nm, or a few such films)"], "method": {"structure": "Plane-wave PAW r²SCAN in our DFT code, at 0 K, with a smooth cutoff centred on 510 eV and no spin–orbit coupling. The slab has 216 atoms and 87 Å², with vacuum beyond it and a dipole correction. Its crystals share one plane lattice, at which each bulk was relaxed along the normal. Each lead's outer planes keep that bulk's spacing, and the upper ones move as one block. The rest was relaxed with 12 k-points in the plane and 0.2 eV of Gaussian smearing, with spin. The candidate forms were ranked without spin, and only the lowest few were tried with it.", "search": "The learned potentials PET-MAD-XS and PET-MAD proposed forms, in 450 relaxations and short anneals. Those varied each crystal's translation and twin, and the number of each lead's atoms at its face (by whole formula units), which come from or go to its bulk. 2 of 2 independent searches ended within 0.01 J/m² of PET-MAD's lowest. r²SCAN relaxed 4 forms, and the lowest that kept both leads' crystals whole is given. The faces, their terminations and orientation, and the repeat were chosen, and not searched. The interfaces were kept sharp, so mixing and reaction weren't tried.", "resistance": "Landauer transmission at zero bias between two semi-infinite perfect crystals, from plane-wave PAW DFT in our DFT code, in r²SCAN, PBEsol and LDA, all on one structure. The junction's potential comes from a slab of 342 atoms, with about 15 Å or more of each crystal, k-points that span 38 Å or more, a Gaussian smearing of 0.1 eV and no search for lower electronic states. Each crystal's potential comes from a bulk run of its own. The plane waves fade out smoothly around 510 eV in r²SCAN, 390 eV in PBEsol and 510 eV in LDA. The conductance per area, G, is averaged over the electrons' energies at 300 K, with the atoms at rest, and is summed over 74 inequivalent k-points in r²SCAN, on a fixed mesh of 12×12. With G₁ and G₂ the perfect crystals' ballistic conductances, the specific resistance is 1/G − (1/G₁ + 1/G₂)/2, a formula that takes the arriving electrons' directions to be randomised. G is both spins' sum, as if they mixed freely in the crystals. 1 fΩ m² is 10⁻¹⁵ Ω m².", "adhesion": "The work of adhesion parts two materials. A bare lead is left with a perfect, pure face, for which any atoms come from or go to its bulk, and a film stays on its other side. Each half keeps the stack's plane lattice, and was shaken and relaxed by r²SCAN, with no search for reconstructions. The energies are single points with 22 k-points and 0.15 eV of smearing, extrapolated to none, each with a search for lower electronic states, which tries other magnetic orders in r²SCAN only. PBEsol and RPBE use r²SCAN's structures, scaled evenly to their own mean volume of the two leads."}, "checks_and_errors": {"resistance": "This method missed its lab check. On sharp joins of 27 pairs of elemental metals, the main method differed from the resistances measured in cold, mostly sputtered multilayers by a factor of 1.8 on average, with 16 too high, and several off by over threefold. A magnet counted by a quarter of the sum of its two spins' resistances. Without the 4 pairs that mix most in those samples the mean factor was 1.6. Where two pairs' measurements differ by over 75%, it ordered them rightly 83% of the time. Through a layer of h-BN it was many orders of magnitude under the one measurement, whose transferred sheet may not have been in clean contact. We found no usable measurement for a conducting liner, a residue or a compound's join. As a second code, SIESTA with TBtrans repeated 88 of our smaller junctions in PBEsol, on the same structures and by the same formula. Of those, 53 had a liner or residue, and 81 were drawn at random. It gave no result on 2 more. It hadn't finished 2 more. Our DFT code's whole resistance differed from SIESTA's by a median 1.9%, and by at most 17%.", "adhesion": "Works of adhesion missed our lab check, on 12 similar pairs, nearly all with Cu. Clean cells at 0 K differed from the measurements, most of which were made hot, by 99% of their size on average (10 too high).", "our_tests_of_these_stacks": "In 12 stacks, longer leads with refined k-points moved the resistance by under 4%, but by 9% through graphene. In eight, denser k-points moved the work by under 1%. Relaxing 4 Å more of each lead moved the work by up to 3%, and the resistance by up to 4% in six joins and by 5, 9 and 21% through three crystalline films. In 11 such stacks drawn at random, a search of twice the effort from another seed found a form over 0.01 J/m² lower once, by 0.08 J/m². The match matters more: Mo(001) | TiN(001) | Mo(001) had about three times the resistance and twice the adhesion with Mo[100] along TiN[110], atom for atom, as with their cube axes aligned, at 8:9 cells. ", "limits": "The film has no vacancies or grain boundaries, and its atoms are at rest, so it lacks a real film's own resistivity, and its resistance needn't rise with its thickness. A real liner is often amorphous, off its formula or oxidised. A small repeat has no widely spaced misfit dislocations, and fixes the crystals' orientation and strain."}, "layers_in_r²SCAN": {"lower CoSi2": {"crystal": "fluorite", "surface_cells": 7, "principal_strains_in_the_plane_percent": [0.8, 0.8], "strain_along_the_normal_percent": -0.6}, "Ti": {"crystal": "hcp", "surface_cells": 12, "principal_strains_in_the_plane_percent": [-1.5, -1.5], "height_from_its_lowest_atom_to_its_highest_A": 8.48, "mean_and_largest_distance_of_an_atom_from_its_crystal's_site_A": [0.51, 1.2], "least_angle_between_its_closest_rows_and_those_of_the_crystal_below_deg": 11}, "upper CoSi2": {"crystal": "fluorite", "surface_cells": 7, "principal_strains_in_the_plane_percent": [0.8, 0.8], "strain_along_the_normal_percent": -0.6, "least_angle_between_its_closest_rows_and_those_of_the_crystal_below_deg": 11, "orientation": "the lower lead's"}, "atoms_added_to_the_lower_and_the_upper_lead's_perfect_face": [0, 0]}, "resistance": {"by_method": {"r²SCAN": {"specific_resistance_fOhm_m2": 4.67, "conductance_per_fOhm_m2": 0.1697, "perfect_crystal's_ballistic_conductance_per_fOhm_m2": 0.815, "percent_of_channels_reflected": 79.2, "specific_resistance_by_spin_fOhm_m2": {"up": 9.27, "down": 9.39}, "change_in_the_resistance_on_every_other_k_point_percent": 0.3}, "PBEsol": {"specific_resistance_fOhm_m2": 3.44, "conductance_per_fOhm_m2": 0.2149, "perfect_crystal's_ballistic_conductance_per_fOhm_m2": 0.825, "percent_of_channels_reflected": 74.0, "specific_resistance_by_spin_fOhm_m2": {"up": 6.87, "down": 6.87}, "change_in_the_resistance_on_every_other_k_point_percent": 0.5}, "LDA": {"specific_resistance_fOhm_m2": 3.33, "conductance_per_fOhm_m2": 0.2203, "perfect_crystal's_ballistic_conductance_per_fOhm_m2": 0.829, "percent_of_channels_reflected": 73.4, "specific_resistance_by_spin_fOhm_m2": {"up": 6.66, "down": 6.66}, "change_in_the_resistance_on_every_other_k_point_percent": 0.6}}, "range_across_methods_as_percent_of_their_mean": 35.0, "what_it_adds_to_a_via_of_10_by_10_nm_in_r²SCAN_ohm": 46.7, "spin": "r²SCAN's resistance is with spin, and with moments of up to 1.0 μB at or near the film. Without spin the same structure has 3.84 fΩ m² (18% less). PBEsol and LDA lost those moments, which may be an artefact of r²SCAN, so the value without spin is the one to compare across methods.", "r²SCAN_without_spin": {"specific_resistance_fOhm_m2": 3.84, "conductance_per_fOhm_m2": 0.1974, "perfect_crystal's_ballistic_conductance_per_fOhm_m2": 0.815, "percent_of_channels_reflected": 75.8, "change_in_the_resistance_on_every_other_k_point_percent": 0.3}}, "adhesion": {"lower CoSi2 | Ti": {"work_of_adhesion_J_m2": {"r²SCAN": 3.95, "PBEsol": 4.13, "RPBE": 3.35}, "work_functions_of_the_parted_faces_in_r²SCAN_eV": {"lower half": 5.15, "upper half": 4.06}}, "Ti | upper CoSi2": {"work_of_adhesion_J_m2": {"r²SCAN": 4.02, "PBEsol": 4.25, "RPBE": 3.39}, "work_functions_of_the_parted_faces_in_r²SCAN_eV": {"lower half": 4.06, "upper half": 5.15}}}, "other_low_forms": [{"r²SCAN_energy_over_the_given_form_J_m2": 0.04, "r²SCAN_specific_resistance_fOhm_m2": 4.83}], "with_copper_for_comparison": {"Cu(111) | 4 atomic planes of Ti(0001) | Cu(111)": {"specific_resistance_fOhm_m2": {"r²SCAN": 4.98, "PBEsol": 4.11, "LAK": 5.56}, "work_of_adhesion_J_m2": {"r²SCAN": 3.36, "PBEsol": 3.64, "RPBE": 2.73}}}, "bonds_and_charges_in_r²SCAN": {"lower CoSi2 | Ti": {"spacing_of_the_two_first_layers_A": 1.9, "their_ranges_of_heights_A": [0.16, 1.11], "pairs_of_the_two_materials": {"Si-Ti": {"shortest_A": 2.51, "within_3.07_A": {"per_nm2": 31.1, "mean_A": 2.66}}, "Co-Ti": {"shortest_A": 2.68, "within_3.3_A": {"per_nm2": 19.6, "mean_A": 2.87}}}, "atoms_at_the_interface": {"lower CoSi2": {"Si": {"atoms": 7, "mean_hirshfeld_moment_muB": 0.0}}, "Ti": {"Ti": {"atoms": 12, "mean_hirshfeld_moment_muB": -0.06}}}}, "Ti | upper CoSi2": {"spacing_of_the_two_first_layers_A": 1.81, "their_ranges_of_heights_A": [1.69, 0.16], "pairs_of_the_two_materials": {"Ti-Si": {"shortest_A": 2.46, "within_3.07_A": {"per_nm2": 36.8, "mean_A": 2.69}}, "Ti-Co": {"shortest_A": 2.61, "within_3.3_A": {"per_nm2": 21.9, "mean_A": 2.82}}}, "atoms_at_the_interface": {"Ti": {"Ti": {"atoms": 12, "mean_hirshfeld_moment_muB": 0.28}}, "upper CoSi2": {"Si": {"atoms": 7, "mean_hirshfeld_moment_muB": 0.02}}}}, "the leads' deeper relaxed planes": {"lower CoSi2": {"Si": {"atoms": 21, "mean_hirshfeld_moment_muB": 0.0}, "Co": {"atoms": 7, "mean_hirshfeld_moment_muB": 0.0}}, "upper CoSi2": {"Si": {"atoms": 21, "mean_hirshfeld_moment_muB": 0.0}, "Co": {"atoms": 7, "mean_hirshfeld_moment_muB": 0.0}}}}, "notes": ["The Ti is partly rebuilt, with its atoms 0.5 Å from its crystal's sites on average, and up to 1.2 Å.", "In PBEsol and LDA: some or all of the moments that the run started with faded.", "The largest moment between the leads is 1.0 μB in r²SCAN, 0.0 μB in PBEsol and 0.0 μB in LDA.", "In DFT's relaxation some atoms moved beyond the bounds that the search had kept, so a layer is partly rebuilt or mixed.", "r²SCAN found moments of up to 1.0 μB in the stack, 1.3 μB in the upper half of cut 1 and 1.5 μB in the lower half of cut 2, counting the slab's far faces.", "RPBE found moments of up to 0.3 μB in the stack, 1.0 μB in the upper half of cut 1 and 1.1 μB in the lower half of cut 2, counting the slab's far faces.", "PBEsol found moments of up to 0.6 μB in the upper half of cut 1 and 0.6 μB in the lower half of cut 2, counting the slab's far faces."], "structure": {"about": "The relaxed slab. Its first 42 atoms and its next 42 are perfect crystal, which the lower and the upper lead continue.", "cell_A": [[10.0195, 0.0, 0.0], [-5.0098, 8.6772, 0.0], [0.0, 0.0, 46.0]], "atoms_A": [["Si", 4.294, 6.611, 11.054], ["Si", 8.588, 1.653, 11.054], ["Si", -2.147, 5.372, 11.054], ["Si", 2.147, 0.413, 11.054], ["Si", 1.431, 4.132, 11.054], ["Si", 0.716, 7.851, 11.054], ["Si", 5.01, 2.892, 11.054], ["Co", 3.578, 4.545, 10.303], ["Co", 2.863, 8.264, 10.303], ["Co", 7.157, 3.306, 10.303], ["Co", -3.578, 7.024, 10.303], ["Co", 0.716, 2.066, 10.303], ["Co", 0.0, 5.785, 10.303], ["Co", 4.294, 0.826, 10.303], ["Si", 5.725, 4.958, 9.552], ["Si", 0.0, 0.0, 9.552], ["Si", -0.716, 3.719, 9.552], ["Si", -1.431, 7.438, 9.552], ["Si", 2.863, 2.479, 9.552], ["Si", 2.147, 6.198, 9.552], ["Si", 6.441, 1.24, 9.552], ["Si", 2.863, 8.264, 8.002], ["Si", 7.157, 3.306, 8.002], ["Si", -3.578, 7.024, 8.002], ["Si", 0.716, 2.066, 8.002], ["Si", 0.0, 5.785, 8.002], ["Si", 4.294, 0.826, 8.002], ["Si", 3.578, 4.545, 8.002], ["Co", 2.147, 6.198, 7.251], ["Co", 6.441, 1.24, 7.251], ["Co", 5.725, 4.958, 7.251], ["Co", 0.0, 0.0, 7.251], ["Co", -0.716, 3.719, 7.251], ["Co", -1.431, 7.438, 7.251], ["Co", 2.863, 2.479, 7.251], ["Si", 4.294, 6.611, 6.5], ["Si", 8.588, 1.653, 6.5], ["Si", -2.147, 5.372, 6.5], ["Si", 2.147, 0.413, 6.5], ["Si", 1.431, 4.132, 6.5], ["Si", 0.716, 7.851, 6.5], ["Si", 5.01, 2.892, 6.5], ["Si", 0.255, 0.087, 33.993], ["Si", -0.461, 3.806, 33.993], ["Si", -1.177, 7.525, 33.993], ["Si", 3.117, 2.566, 33.993], ["Si", 2.402, 6.285, 33.993], ["Si", 6.696, 1.327, 33.993], ["Si", 5.98, 5.046, 33.993], ["Co", 3.117, 8.351, 34.744], ["Co", 7.411, 3.393, 34.744], ["Co", -3.324, 7.112, 34.744], ["Co", 0.97, 2.153, 34.744], ["Co", 0.255, 5.872, 34.744], ["Co", 4.549, 0.914, 34.744], ["Co", 3.833, 4.632, 34.744], ["Si", 8.843, 1.74, 35.495], ["Si", -1.892, 5.459, 35.495], ["Si", 2.402, 0.5, 35.495], ["Si", 1.686, 4.219, 35.495], ["Si", 0.97, 7.938, 35.495], ["Si", 5.264, 2.98, 35.495], ["Si", 4.549, 6.698, 35.495], ["Si", -3.324, 7.112, 37.045], ["Si", 0.97, 2.153, 37.045], ["Si", 0.255, 5.872, 37.045], ["Si", 4.549, 0.914, 37.045], ["Si", 3.833, 4.632, 37.045], ["Si", 3.117, 8.351, 37.045], ["Si", 7.411, 3.393, 37.045], ["Co", 4.549, 6.698, 37.796], ["Co", 8.843, 1.74, 37.796], ["Co", -1.892, 5.459, 37.796], ["Co", 2.402, 0.5, 37.796], ["Co", 1.686, 4.219, 37.796], ["Co", 0.97, 7.938, 37.796], ["Co", 5.264, 2.98, 37.796], ["Si", 0.255, 0.087, 38.547], ["Si", -0.461, 3.806, 38.547], ["Si", -1.177, 7.525, 38.547], ["Si", 3.117, 2.566, 38.547], ["Si", 2.402, 6.285, 38.547], ["Si", 6.696, 1.327, 38.547], ["Si", 5.98, 5.046, 38.547], ["Si", 6.986, 3.333, 17.056], ["Si", -3.539, 7.042, 16.996], ["Si", 0.764, 2.162, 17.112], ["Si", 0.065, 5.694, 17.101], ["Si", 4.355, 0.7, 16.952], ["Si", 3.516, 4.55, 17.094], ["Si", 2.968, 8.418, 17.074], ["Co", 6.453, 1.242, 16.485], ["Co", 5.659, 5.04, 16.417], ["Co", 0.117, 0.061, 16.417], ["Co", -0.806, 3.686, 16.536], ["Co", -1.412, 7.33, 16.388], ["Co", 2.934, 2.437, 16.488], ["Co", 2.177, 6.306, 16.532], ["Si", 8.613, 1.66, 15.622], ["Si", -2.176, 5.323, 15.587], ["Si", 2.215, 0.406, 15.569], ["Si", 1.439, 4.139, 15.679], ["Si", 0.741, 7.838, 15.608], ["Si", 5.013, 2.922, 15.616], ["Si", 4.286, 6.689, 15.588], ["Si", 5.715, 4.974, 14.096], ["Si", 0.024, 0.025, 14.096], ["Si", -0.717, 3.715, 14.147], ["Si", -1.413, 7.42, 14.081], ["Si", 2.879, 2.483, 14.12], ["Si", 2.157, 6.216, 14.14], ["Si", 6.453, 1.247, 14.133], ["Co", 5.019, 2.899, 13.358], ["Co", 4.286, 6.63, 13.35], ["Co", 8.595, 1.662, 13.358], ["Co", -2.138, 5.352, 13.345], ["Co", 2.173, 0.426, 13.338], ["Co", 1.436, 4.143, 13.415], ["Co", 0.732, 7.858, 13.352], ["Si", 7.16, 3.299, 12.605], ["Si", -3.572, 7.026, 12.601], ["Si", 0.726, 2.084, 12.609], ["Si", 0.013, 5.783, 12.609], ["Si", 4.315, 0.836, 12.604], ["Si", 3.574, 4.551, 12.61], ["Si", 2.865, 8.279, 12.604], ["Ti", 4.955, 1.624, 19.214], ["Ti", 2.587, 3.033, 19.111], ["Ti", -0.043, 3.734, 19.229], ["Ti", -2.214, 5.383, 18.386], ["Ti", 4.38, 6.718, 18.329], ["Ti", 1.993, 8.358, 19.44], ["Ti", 7.647, 2.417, 19.321], ["Ti", 5.255, 4.271, 19.013], ["Ti", 1.88, 5.661, 19.146], ["Ti", -0.488, 7.449, 18.91], ["Ti", 2.268, 0.349, 18.345], ["Ti", -0.304, 0.719, 18.981], ["Ti", 6.435, 1.436, 21.674], ["Ti", 4.105, 2.993, 21.57], ["Ti", 1.565, 4.236, 21.417], ["Ti", -0.904, 5.793, 21.191], ["Ti", -3.484, 7.101, 20.29], ["Ti", 4.007, 8.577, 21.45], ["Ti", -1.088, 2.675, 21.876], ["Ti", 6.737, 4.288, 21.211], ["Ti", 4.046, 5.776, 21.057], ["Ti", 1.52, 7.201, 21.929], ["Ti", 4.013, 0.085, 21.248], ["Ti", 1.43, 1.471, 21.167], ["Ti", 4.843, 0.95, 24.168], ["Ti", 2.383, 2.565, 23.702], ["Ti", 0.044, 4.295, 23.718], ["Ti", -2.526, 5.381, 23.506], ["Ti", 4.761, 6.968, 23.424], ["Ti", 7.591, 0.103, 24.095], ["Ti", 7.024, 2.769, 24.152], ["Ti", 4.946, 4.352, 23.897], ["Ti", 2.513, 5.42, 23.75], ["Ti", -0.491, 7.001, 23.846], ["Ti", -2.833, 8.218, 22.823], ["Ti", 0.114, 1.01, 23.87], ["Ti", 6.629, 1.29, 26.603], ["Ti", 4.235, 2.973, 26.01], ["Ti", 1.643, 4.15, 26.088], ["Ti", -1.233, 5.127, 26.018], ["Ti", -3.216, 7.34, 25.117], ["Ti", 0.043, 0.079, 26.697], ["Ti", -0.761, 2.552, 25.852], ["Ti", 6.022, 4.948, 26.595], ["Ti", 3.854, 6.275, 26.01], ["Ti", 1.33, 7.022, 25.812], ["Ti", -1.033, 7.636, 26.808], ["Ti", 2.354, 1.143, 25.944], ["Si", 7.563, 3.382, 27.87], ["Si", -3.336, 7.102, 27.892], ["Si", 0.942, 2.196, 27.947], ["Si", 0.328, 5.817, 27.994], ["Si", 4.451, 1.078, 27.967], ["Si", 3.806, 4.605, 28.032], ["Si", 2.97, 8.159, 27.885], ["Co", 5.355, 3.016, 28.548], ["Co", 4.553, 6.668, 28.585], ["Co", 8.796, 1.625, 28.504], ["Co", -1.881, 5.476, 28.576], ["Co", 2.346, 0.496, 28.577], ["Co", 1.691, 4.194, 28.706], ["Co", 0.871, 7.985, 28.56], ["Si", 6.006, 5.053, 29.435], ["Si", 0.23, 0.06, 29.438], ["Si", -0.491, 3.76, 29.41], ["Si", -1.229, 7.527, 29.468], ["Si", 3.126, 2.559, 29.44], ["Si", 2.377, 6.295, 29.439], ["Si", 6.687, 1.32, 29.43], ["Si", 8.824, 1.714, 30.886], ["Si", -1.898, 5.45, 30.922], ["Si", 2.382, 0.495, 30.925], ["Si", 1.679, 4.208, 31.003], ["Si", 0.947, 7.942, 30.915], ["Si", 5.276, 2.982, 30.908], ["Si", 4.542, 6.691, 30.926], ["Co", 6.688, 1.319, 31.684], ["Co", 5.975, 5.042, 31.693], ["Co", 0.24, 0.086, 31.688], ["Co", -0.479, 3.779, 31.675], ["Co", -1.188, 7.519, 31.697], ["Co", 3.13, 2.553, 31.689], ["Co", 2.385, 6.291, 31.689], ["Si", 7.401, 3.383, 32.438], ["Si", -3.334, 7.11, 32.446], ["Si", 0.972, 2.145, 32.442], ["Si", 0.241, 5.857, 32.441], ["Si", 4.55, 0.903, 32.443], ["Si", 3.827, 4.632, 32.44], ["Si", 3.109, 8.351, 32.441]]}, "run_times": ["r²SCAN relaxation of a bulk crystal, in our DFT code (3 atoms): 5 s on 8 vCPUs (AMD EPYC).", "r²SCAN relaxation of a bulk crystal, in our DFT code (2 atoms): 6 s on 16 vCPUs (AMD EPYC).", "r²SCAN relaxation of the bulk crystals on their common plane lattice, in our DFT code (3 atoms): 52 s on 16 vCPUs (Intel Xeon).", "search for the stack's forms with the learned potentials PET-MAD-XS and PET-MAD, 2 runs (216 atoms): 1,912 to 2,019 s each on 16 vCPUs (AMD EPYC).", "r²SCAN relaxation of the stack, in our DFT code, 7 runs (216 atoms): 46 to 178 s each on one H100.", "r²SCAN single point, in our DFT code, 7 runs (132 to 216 atoms): 276 to 1,322 s each on one H100.", "r²SCAN relaxation of one of the parted halves, in our DFT code, 2 runs (84 atoms): 112 to 118 s each on 16 vCPUs (AMD EPYC).", "r²SCAN single point, in our DFT code, 2 runs (84 atoms): 987 to 1,553 s each on 16 vCPUs (AMD EPYC, Intel Xeon 6975P-C).", "PBEsol relaxation of a bulk crystal, in our DFT code (3 atoms): 8 s on 8 vCPUs (AMD EPYC).", "PBEsol single point, in our DFT code, 2 runs (84 atoms): 315 to 528 s each on 16 vCPUs (AMD EPYC, Intel Xeon 6975P-C).", "RPBE relaxation of a bulk crystal, in our DFT code (3 atoms): 11 s on 8 vCPUs (AMD EPYC).", "RPBE single point, in our DFT code, 2 runs (84 atoms): 693 to 695 s each on 16 vCPUs (AMD EPYC 9755, Intel Xeon).", "r²SCAN relaxation of one of the parted halves, in our DFT code (132 atoms): 594 s on 32 vCPUs (AMD EPYC).", "r²SCAN single point, in our DFT code, 2 runs (132 atoms): 6,401 to 13,724 s each on 32 vCPUs (AMD EPYC, Intel Xeon).", "r²SCAN relaxation of one of the parted halves, in our DFT code, 3 runs (132 atoms): 64 to 95 s each on one H100.", "PBEsol single point, in our DFT code, 3 runs (132 to 216 atoms): 57 to 68 s each on one H100.", "RPBE single point, in our DFT code, 3 runs (132 to 216 atoms): 50 to 115 s each on one H100.", "a run in our DFT code, with no result as it passed its time limit: 43,204 s on 32 vCPUs (Intel Xeon).", "r²SCAN transmission in our DFT code, 3 runs (342 atoms): 145 to 360 s each on one H100.", "PBEsol transmission in our DFT code (342 atoms): 259 s on one H100.", "LDA transmission in our DFT code (342 atoms): 316 s on one H100."]}